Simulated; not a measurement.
{"formula": "YbS", "space_group": "Fm-3m", "property": "relaxed structure and ground state", "method": {"name": "LDA", "program": "dft", "in_general": "The crystal is relaxed with density functional theory in a plane-wave PAW code, using LDA, the local density approximation, with spin. DFT starts from a learned potential's guess (PET-MAD or PET-OMat) where that lies near the starting structure, and from the starting structure too where the guess goes far. A few collinear magnetic orders are tried wherever a moment survives, and the relaxation keeps the starting symmetry unless such an order lowers it. All this is at 0 K, for perfectly ordered crystals, without zero-point energy, spin–orbit coupling, a Hubbard U or long-range dispersion forces.", "caveats": ["Its PAW files were made for PBE, and in tests two programs' LDA formation energies typically differed by 0.01 eV per atom, and by 0.02 in oxides."]}, "caution": "Some of these results are doubtful; see the notes after them.", "structure": {"cell": {"a": 5.395}, "sites": [["Yb", "4a", 0, 0, 0], ["S", "4b", 0.5, 0.5, 0.5]], "relaxed_in": "LDA", "starting_structure": "a measured one from the Crystallography Open Database", "before_relaxation": {"space_group": "Fm-3m", "cell": {"a": 5.677}, "sites": [["Yb", "4a", 0, 0, 0], ["S", "4b", 0.5, 0.5, 0.5]]}}, "values": {"volume_Å3_per_atom": 19.63, "density_g_per_cm3": 8.68, "formation_energy_eV_per_atom": -2.313, "band_gap_eV": 0.0, "magnetic_order": "none"}, "measured": ["Measured at an unlisted temperature: a = 5.677 Å (Valence Instab. Relat. Narrow-Band Phenom., Proc. Int. Conf., page 61, 1977; COD 1538573). The relaxed volume is 14.2% smaller."], "notes_on_the_results": {"notes": ["Relaxed YbS: space group Fm-3m, 2 atoms in the primitive cell, 19.63 Å³ per atom, 8.68 g/cm³", "Neighbours: Yb has 6 S at 2.70 Å [YbS₆ octahedron]. S has 6 Yb at 2.70 Å. The shortest Yb–Yb distance is 3.81 Å.", "Formation energy: −2.313 eV per atom, from fcc Yb (space group Fm-3m) and orthorhombic S₈ (space group Fddd).", "Magnetism: no moments. No lower state came from starting with parallel spins.", "Band gap (LDA): none, as the valence and conduction bands overlap, by at least 0.21 eV. The density of states at the Fermi level, averaged over about 0.1 eV, is 0.51 per eV per atom. But LDA puts ytterbium's filled 4f states too high, which often closes a gap. The electrons here nearly fill whole bands, so the real crystal may well be a semiconductor."], "on_the_method": {"caveats": ["The density of states at the Fermi level, averaged over about 0.1 eV, is 0.51 per eV per atom. But LDA puts ytterbium's filled 4f states too high, which often closes a gap."]}}, "run_times": {"this_calculation": ["LDA single point, 4 runs (2 atoms): from 1 s (11×11×11 k-mesh, light settings) to 3 s (11×11×11 k-mesh, spin-polarised, light settings) on 4 vCPUs (Intel Xeon), summing to 8 s.", "LDA relaxation, 2 runs (2 atoms): 5 s (2,000 k-points, 5 steps) and 6 s (17×17×17 k-mesh, 3 steps) on 4 vCPUs (Intel Xeon).", "LDA single point with band energies (2 atoms, 10×10×10 k-mesh, bands at 177 k-points): 2 s on 4 vCPUs (Intel Xeon).", "Together these used 84 vCPU-seconds."]}}